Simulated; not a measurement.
{"formula": "Ba3Nb6Si4O26", "space_group": "P-62m", "property": "infrared spectrum", "method": {"name": "r²SCAN, from the harmonic vibrations at Γ and the Born charges", "program": "dft", "known_error": "In our tests of r²SCAN on 200 measured infrared and Raman lines of 41 crystals, half of the frequencies were within 1.6% and nine in ten within 7%, soft ones worst, but no intensity was compared with a measurement."}, "notes": ["By symmetry, the optical modes are 11A1′ + 17E″, seen in Raman spectra alone; 11A2″, seen in infrared spectra alone; 21E′, seen in both Raman and infrared spectra; and 7A1″ + 9A2′, seen in neither.", "Only a few kinds of bond are examined in naming a mode's motion, so it may also stretch others.", "The lines are at their harmonic, transverse frequencies, and a negative one is imaginary. Stability away from Γ wasn't calculated. Intensities are areas, averaged over directions and for a mole of the formula as it's written. A relative one has the largest as 100, and is null where symmetry forbids the line. Brackets give the direction of the field that is absorbed. Only the main shares of the kinetic energy are given.", "The remaining notes are on the crystal's structure and ground state.", "The gap in r²SCAN is typically 20 to 30% too narrow, by our tests."], "caution": "Some of these results are doubtful; see the notes after them.", "structure": {"cell": {"a": 9.05, "c": 7.713}, "sites": [["Ba", "3f", 0.3978, 0, 0], ["Nb", "6i", 0.7619, 0, 0.2565], ["Si", "4h", "1/3", "2/3", 0.2924], ["O", "2d", "1/3", "2/3", 0.5], ["O", "3f", 0.7746, 0, 0], ["O", "3g", 0.7156, 0, 0.5], ["O", "6i", 0.1772, 0, 0.2703], ["O", "12l", 0.1837, 0.696, 0.2138]], "relaxed_in": "r²SCAN", "starting_structure": "a measured one from the Crystallography Open Database"}, "values": {"infrared_active_lines": 32, "strongest_line_cm-1": null, "as_calculated_for_the_unstable_structure": {"strongest_line_cm-1": null, "its_intensity_km_per_mol": null, "total_intensity_km_per_mol": 73054, "highest_polar_longitudinal_frequency_cm-1": 1223, "lines": [{"frequency_cm-1": -160, "symmetry": "A2″ (∥ c)", "relative_intensity": 100, "raman_active": false, "kinetic_energy": "Nb 54%, O 40%", "motion": "stretches Nb–O"}, {"frequency_cm-1": -123, "symmetry": "E″", "relative_intensity": null, "raman_active": true, "kinetic_energy": "Nb 95%", "motion": "stretches Nb–O"}, {"frequency_cm-1": 75, "symmetry": "E′ (⊥ c)", "relative_intensity": 6, "raman_active": true, "kinetic_energy": "Ba 86%"}, {"frequency_cm-1": 78, "symmetry": "A2′", "relative_intensity": null, "raman_active": false, "kinetic_energy": "Ba 88%"}, {"frequency_cm-1": 82, "symmetry": "A1′", "relative_intensity": null, "raman_active": true, "kinetic_energy": "Ba 98%"}, {"frequency_cm-1": 86, "symmetry": "E″", "relative_intensity": null, "raman_active": true, "kinetic_energy": "Ba 93%"}, {"frequency_cm-1": 95, "symmetry": "E′ (⊥ c)", "relative_intensity": 2, "raman_active": true, "kinetic_energy": "Ba 62%, O 24%"}, {"frequency_cm-1": 98, "symmetry": "E″", "relative_intensity": null, "raman_active": true, "kinetic_energy": "Nb 67%, O 22%"}, {"frequency_cm-1": 101, "symmetry": "E′ (⊥ c)", "relative_intensity": 0, "raman_active": true, "kinetic_energy": "O 69%"}, {"frequency_cm-1": 126, "symmetry": "A2″ (∥ c)", "relative_intensity": 7, "raman_active": false, "kinetic_energy": "Ba 71%, O 19%"}, {"frequency_cm-1": 138, "symmetry": "E′ (⊥ c)", "relative_intensity": 0, "raman_active": true, "kinetic_energy": "O 82%"}, {"frequency_cm-1": 141, "symmetry": "A2′", "relative_intensity": null, "raman_active": false, "kinetic_energy": "O 78%, Nb 20%", "motion": "turns Si₂O₇ groups"}, {"frequency_cm-1": 142, "symmetry": "A1″", "relative_intensity": null, "raman_active": false, "kinetic_energy": "O 76%, Nb 24%", "motion": "bends Si₂O₇ groups"}, {"frequency_cm-1": 154, "symmetry": "A1″", "relative_intensity": null, "raman_active": false, "kinetic_energy": "Nb 39%, O 38%, Si 23%"}, {"frequency_cm-1": 163, "symmetry": "A2′", "relative_intensity": null, "raman_active": false, "kinetic_energy": "O 66%, Nb 30%"}, {"frequency_cm-1": 164, "symmetry": "E′ (⊥ c)", "relative_intensity": 6, "raman_active": true, "kinetic_energy": "O 71%, Nb 27%"}, {"frequency_cm-1": 164, "symmetry": "A1′", "relative_intensity": null, "raman_active": true, "kinetic_energy": "O 86%"}, {"frequency_cm-1": 175, "symmetry": "E″", "relative_intensity": null, "raman_active": true, "kinetic_energy": "Nb 47%, O 46%"}, {"frequency_cm-1": 184, "symmetry": "A1″", "relative_intensity": null, "raman_active": false, "kinetic_energy": "O 50%, Nb 35%, Si 16%"}, {"frequency_cm-1": 190, "symmetry": "E′ (⊥ c)", "relative_intensity": 0, "raman_active": true, "kinetic_energy": "O 86%"}, {"frequency_cm-1": 202, "symmetry": "E″", "relative_intensity": null, "raman_active": true, "kinetic_energy": "O 93%"}, {"frequency_cm-1": 214, "symmetry": "A1′", "relative_intensity": null, "raman_active": true, "kinetic_energy": "O 84%, Nb 15%"}, {"frequency_cm-1": 215, "symmetry": "A2″ (∥ c)", "relative_intensity": 2, "raman_active": false, "kinetic_energy": "O 81%", "motion": "bends Si₂O₇ groups"}, {"frequency_cm-1": 229, "symmetry": "A2″ (∥ c)", "relative_intensity": 5, "raman_active": false, "kinetic_energy": "O 82%, Si 16%"}, {"frequency_cm-1": 231, "symmetry": "E″", "relative_intensity": null, "raman_active": true, "kinetic_energy": "O 82%", "motion": "turns Si₂O₇ groups"}, {"frequency_cm-1": 234, "symmetry": "E′ (⊥ c)", "relative_intensity": 25, "raman_active": true, "kinetic_energy": "O 80%, Nb 17%"}, {"frequency_cm-1": 234, "symmetry": "A1′", "relative_intensity": null, "raman_active": true, "kinetic_energy": "O 75%, Nb 25%", "motion": "turns Si₂O₇ groups"}, {"frequency_cm-1": 244, "symmetry": "E′ (⊥ c)", "relative_intensity": 28, "raman_active": true, "kinetic_energy": "O 82%"}, {"frequency_cm-1": 245, "symmetry": "A2′", "relative_intensity": null, "raman_active": false, "kinetic_energy": "O 74%, Nb 22%"}, {"frequency_cm-1": 272, "symmetry": "E′ (⊥ c)", "relative_intensity": 4, "raman_active": true, "kinetic_energy": "O 83%"}, {"frequency_cm-1": 279, "symmetry": "A2′", "relative_intensity": null, "raman_active": false, "kinetic_energy": "O 81%"}, {"frequency_cm-1": 284, "symmetry": "E″", "relative_intensity": null, "raman_active": true, "kinetic_energy": "O 83%"}, {"frequency_cm-1": 300, "symmetry": "E″", "relative_intensity": null, "raman_active": true, "kinetic_energy": "O 82%"}, {"frequency_cm-1": 308, "symmetry": "E′ (⊥ c)", "relative_intensity": 4, "raman_active": true, "kinetic_energy": "O 96%"}, {"frequency_cm-1": 311, "symmetry": "A1′", "relative_intensity": null, "raman_active": true, "kinetic_energy": "O 61%, Nb 36%"}, {"frequency_cm-1": 311, "symmetry": "E′ (⊥ c)", "relative_intensity": 8, "raman_active": true, "kinetic_energy": "O 69%, Nb 26%"}, {"frequency_cm-1": 312, "symmetry": "A2″ (∥ c)", "relative_intensity": 2, "raman_active": false, "kinetic_energy": "Nb 61%, O 38%"}, {"frequency_cm-1": 313, "symmetry": "E″", "relative_intensity": null, "raman_active": true, "kinetic_energy": "O 86%", "motion": "bends Si₂O₇ groups"}, {"frequency_cm-1": 332, "symmetry": "E′ (⊥ c)", "relative_intensity": 8, "raman_active": true, "kinetic_energy": "O 81%, Nb 17%"}, {"frequency_cm-1": 365, "symmetry": "E′ (⊥ c)", "relative_intensity": 6, "raman_active": true, "kinetic_energy": "O 83%, Nb 16%"}, {"frequency_cm-1": 373, "symmetry": "E″", "relative_intensity": null, "raman_active": true, "kinetic_energy": "O 65%, Nb 24%"}, {"frequency_cm-1": 388, "symmetry": "A2′", "relative_intensity": null, "raman_active": false, "kinetic_energy": "O 91%", "motion": "bends Si₂O₇ groups"}, {"frequency_cm-1": 393, "symmetry": "A1′", "relative_intensity": null, "raman_active": true, "kinetic_energy": "O 95%"}, {"frequency_cm-1": 401, "symmetry": "E′ (⊥ c)", "relative_intensity": 5, "raman_active": true, "kinetic_energy": "O 58%, Nb 25%, Si 16%"}, {"frequency_cm-1": 407, "symmetry": "A2″ (∥ c)", "relative_intensity": 0, "raman_active": false, "kinetic_energy": "O 82%, Nb 16%"}, {"frequency_cm-1": 415, "symmetry": "E′ (⊥ c)", "relative_intensity": 0, "raman_active": true, "kinetic_energy": "O 98%"}, {"frequency_cm-1": 415, "symmetry": "A1′", "relative_intensity": null, "raman_active": true, "kinetic_energy": "O 89%"}, {"frequency_cm-1": 425, "symmetry": "A1′", "relative_intensity": null, "raman_active": true, "kinetic_energy": "O 59%, Nb 40%"}, {"frequency_cm-1": 444, "symmetry": "E″", "relative_intensity": null, "raman_active": true, "kinetic_energy": "O 98%", "motion": "stretches Nb–O"}, {"frequency_cm-1": 447, "symmetry": "A2″ (∥ c)", "relative_intensity": 58, "raman_active": false, "kinetic_energy": "O 83%, Si 15%", "motion": "stretches Nb–O"}, {"frequency_cm-1": 455, "symmetry": "E′ (⊥ c)", "relative_intensity": 0, "raman_active": true, "kinetic_energy": "O 57%, Nb 43%"}, {"frequency_cm-1": 464, "symmetry": "A1′", "relative_intensity": null, "raman_active": true, "kinetic_energy": "Nb 56%, O 39%"}, {"frequency_cm-1": 493, "symmetry": "A1″", "relative_intensity": null, "raman_active": false, "kinetic_energy": "O 62%, Si 36%", "motion": "bends Si₂O₇ groups"}, {"frequency_cm-1": 501, "symmetry": "E″", "relative_intensity": null, "raman_active": true, "kinetic_energy": "O 54%, Si 43%", "motion": "bends Si₂O₇ groups"}, {"frequency_cm-1": 508, "symmetry": "A2″ (∥ c)", "relative_intensity": 0, "raman_active": false, "kinetic_energy": "O 74%, Si 22%", "motion": "bends Si₂O₇ groups"}, {"frequency_cm-1": 516, "symmetry": "E′ (⊥ c)", "relative_intensity": 0, "raman_active": true, "kinetic_energy": "O 55%, Si 41%", "motion": "bends Si₂O₇ groups"}, {"frequency_cm-1": 520, "symmetry": "E″", "relative_intensity": null, "raman_active": true, "kinetic_energy": "O 58%, Si 30%", "motion": "bends Si₂O₇ groups"}, {"frequency_cm-1": 538, "symmetry": "A1″", "relative_intensity": null, "raman_active": false, "kinetic_energy": "O 100%", "motion": "stretches Nb–O"}, {"frequency_cm-1": 544, "symmetry": "E″", "relative_intensity": null, "raman_active": true, "kinetic_energy": "O 97%", "motion": "stretches Nb–O"}, {"frequency_cm-1": 559, "symmetry": "E′ (⊥ c)", "relative_intensity": 0, "raman_active": true, "kinetic_energy": "O 63%, Si 23%", "motion": "bends Si₂O₇ groups"}, {"frequency_cm-1": 563, "symmetry": "A2′", "relative_intensity": null, "raman_active": false, "kinetic_energy": "O 100%", "motion": "stretches Nb–O"}, {"frequency_cm-1": 720, "symmetry": "A2′", "relative_intensity": null, "raman_active": false, "kinetic_energy": "Si 67%, O 32%", "motion": "stretches Si–O symmetrically"}, {"frequency_cm-1": 722, "symmetry": "E′ (⊥ c)", "relative_intensity": 83, "raman_active": true, "kinetic_energy": "O 88%", "motion": "stretches Nb–O"}, {"frequency_cm-1": 736, "symmetry": "A1′", "relative_intensity": null, "raman_active": true, "kinetic_energy": "Si 65%, O 33%", "motion": "stretches Si–O symmetrically"}, {"frequency_cm-1": 807, "symmetry": "E″", "relative_intensity": null, "raman_active": true, "kinetic_energy": "O 83%, Si 17%", "motion": "stretches Nb–O"}, {"frequency_cm-1": 826, "symmetry": "A2″ (∥ c)", "relative_intensity": 0, "raman_active": false, "kinetic_energy": "O 97%", "motion": "stretches Nb–O"}, {"frequency_cm-1": 898, "symmetry": "E″", "relative_intensity": null, "raman_active": true, "kinetic_energy": "O 63%, Si 37%", "motion": "stretches Si–O antisymmetrically"}, {"frequency_cm-1": 906, "symmetry": "E′ (⊥ c)", "relative_intensity": 36, "raman_active": true, "kinetic_energy": "O 63%, Si 37%", "motion": "stretches Si–O antisymmetrically"}, {"frequency_cm-1": 920, "symmetry": "A1″", "relative_intensity": null, "raman_active": false, "kinetic_energy": "O 92%", "motion": "stretches Si–O symmetrically"}, {"frequency_cm-1": 970, "symmetry": "A2″ (∥ c)", "relative_intensity": 2, "raman_active": false, "kinetic_energy": "O 95%", "motion": "stretches Si–O symmetrically"}, {"frequency_cm-1": 993, "symmetry": "A2′", "relative_intensity": null, "raman_active": false, "kinetic_energy": "O 78%, Si 22%", "motion": "stretches Si–O symmetrically"}, {"frequency_cm-1": 1002, "symmetry": "E″", "relative_intensity": null, "raman_active": true, "kinetic_energy": "O 80%, Si 19%", "motion": "stretches Si–O antisymmetrically"}, {"frequency_cm-1": 1012, "symmetry": "A1′", "relative_intensity": null, "raman_active": true, "kinetic_energy": "O 79%, Si 21%", "motion": "stretches Si–O symmetrically"}, {"frequency_cm-1": 1014, "symmetry": "E′ (⊥ c)", "relative_intensity": 10, "raman_active": true, "kinetic_energy": "O 73%, Si 26%", "motion": "stretches Si–O antisymmetrically"}, {"frequency_cm-1": 1181, "symmetry": "A1″", "relative_intensity": null, "raman_active": false, "kinetic_energy": "O 83%, Si 17%", "motion": "stretches Si–O antisymmetrically"}, {"frequency_cm-1": 1188, "symmetry": "A2″ (∥ c)", "relative_intensity": 15, "raman_active": false, "kinetic_energy": "O 82%, Si 18%", "motion": "stretches Si–O antisymmetrically"}]}}, "ground_state": {"method": "r²SCAN", "program": "dft", "energy_above_hull_meV_per_atom": 0, "magnetic_order": "none"}, "notes_on_the_results": {"notes": ["The mode at 160i cm⁻¹ would give the strongest line if its frequency were real. The second strongest line, at 722 cm⁻¹, is 83% as strong as the strongest, so a small error could make them change places. No line or strength counts as a value, since the structure is unstable.", "The Born charges, as means over directions and each element's atoms, are 2.73 for Ba, 7.74 for Nb, 4.09 for Si and −2.73 for O. A line's dipole needn't follow from the mean Born charges, since their principal values run from 2.29 to 3.45 for Ba, from 6.08 to 9.82 for Nb and from −7.95 to −0.89 for O.", "An imaginary frequency means that in r²SCAN the crystal would distort along that vibration. Moving the atoms along the vibration at 160i cm⁻¹ would lower the space group to P31m."]}, "run_times": {"this_property": ["r²SCAN DFPT Γ-point phonons, permittivity and Born charges with their ground state (39 atoms, 36 k-points, further k-points of its own for the field's response): 2.6 min on 16 vCPUs (AMD EPYC)."]}}